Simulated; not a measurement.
{"formula": "Zr3Cu2Zn7", "space_group": "R-3m", "property": "relaxed structure and formation energy", "method": {"name": "r²SCAN", "program": "dft", "known_error": "On alloys and other crystals with few anions or none in our tests, it missed measured formation enthalpies by 0.05 eV per atom and volumes by 1.5% on average. Its competing phases and elements may have used any of our builds. Put on one zero, their energies agreed within 0.13 meV per atom in nine of ten, but about one magnetic run in fifty ended in another state."}, "notes": ["A learned potential took the relaxation's first steps, and DFT finished it. No distortion of lower symmetry was looked for, except any that an order of spins or orbitals brings, so the crystal may be unstable against one.", "The hull is built from a list of measured and predicted phases of these elements, in the same method. Most of those were relaxed by a learned potential and then loosely by DFT, which in a few left the potential's cell as it was.", "In our tests the cohesive energies of 22 transition metals missed by 0.4 eV per atom on average, and a compound carries its elements' errors in proportion.", "The states at the Fermi level are averaged over about 0.1 eV.", "A label such as Zr1 counts that element's sites, in the structure's order.", "The formation energy is relative to ω-Zr (lower in r²SCAN than its usual form), fcc Cu and hcp Zn.", "Our list of phases has no other structure of this formula, so none was compared.", "r²SCAN can give a metal moments that are too large, or that the real one lacks, and can choose the wrong order."], "values": {"formation_energy_eV_per_atom": -0.293, "energy_above_hull_meV_per_atom": 18, "cohesive_energy_eV_per_atom": 3.22, "band_gap_eV": 0.0, "states_at_fermi_level_per_eV_per_atom": 0.45, "unenhanced_sommerfeld_coefficient_mJ_per_K2_per_mol_of_atoms": 1.06, "density_g_per_cm3": 7.65, "volume_Å3_per_atom": 15.53, "magnetic_order": "ferromagnetic", "kind_of_order_is_decided_in_this_method": true, "net_moment_μB_per_formula_unit": 2.55, "dimensions_of_bonding": 3, "is_polar": false, "nearest_neighbours_Å": {"Cu–Zn": 2.48, "Zn–Zn": 2.52, "Zr–Cu": 2.96, "Zr–Zn": 2.97}, "neighbours": {"Zr1": "6 Cu at 2.96 Å, 12 Zn at 3.25 Å and 2 Zr at 3.51 Å", "Zr2": "12 Zn (6 at 2.97, 3 at 3.02 and 3 at 3.05 Å) and 4 Zr (3 at 3.18 and 1 at 3.51 Å)", "Cu": "6 Zn (3 at 2.48 and 3 at 2.50 Å), 3 Zr at 2.96 Å and 3 Cu at 2.96 Å", "Zn1": "6 Zn at 2.57 Å and 6 Zr at 3.02 Å [icosahedron]", "Zn2": "2 Cu at 2.48 and 2.50 Å, 5 Zn (2 at 2.52, 1 at 2.57 and 2 at 2.60 Å) and 5 Zr (2 at 2.97, 1 at 3.05 and 2 at 3.25 Å) [icosahedron]"}, "lowest_mixture_of_other_formulas": [{"formula": "Zr6Cu7Zn16", "space_group": "Fm-3m", "share_of_atoms": 0.644, "formation_energy_eV_per_atom": -0.281, "structure_is_from": "the Materials Project"}, {"formula": "ZrZn2", "space_group": "Fd-3m", "share_of_atoms": 0.333, "formation_energy_eV_per_atom": -0.374, "structure_is_from": "the Materials Project"}, {"formula": "ZrCu2Zn", "space_group": "Fm-3m", "share_of_atoms": 0.022, "formation_energy_eV_per_atom": -0.248, "structure_is_from": "the Materials Project"}], "energy_above_that_mixture_meV_per_atom": 18}, "structure": {"cell": {"a": 5.128, "c": 24.55}, "sites": [["Zr", "3a", 0, 0, 0], ["Zr", "6c", 0, 0, 0.1428], ["Cu", "6c", 0, 0, 0.3345], ["Zn", "3b", 0, 0, 0.5], ["Zn", "18h", 0.1641, 0.8359, 0.2517]], "relaxed_in": "r²SCAN", "before_relaxation": {"source": "a calculated one from the Alexandria database", "space_group": "R-3m", "cell": {"a": 5.169, "c": 24.936}, "sites": [["Zr", "3a", 0, 0, 0], ["Zr", "6c", 0, 0, 0.1423], ["Cu", "6c", 0, 0, 0.3347], ["Zn", "3b", 0, 0, 0.5], ["Zn", "18h", 0.1639, 0.8361, 0.2513]]}}, "run_times": {"relaxation_and_ground_state": ["The learned potential PET-MAD, first guess at the structure, which DFT may not use (12 atoms): 15 s on 4 vCPUs (AMD EPYC).", "r²SCAN single point, 4 runs (12 atoms): from 9 s (49 k-points, spin-polarised) to 20 s (256 k-points, spin-polarised, light settings) on 4 vCPUs (AMD EPYC), summing to 63 s.", "r²SCAN single point, 10 runs (spin-polarised): from 13 s (12 atoms, 500 k-points) to 71 s (48 atoms, 196 k-points) on 16 vCPUs (AMD EPYC), summing to 6.1 min.", "r²SCAN relaxation, 3 runs (spin-polarised): from 14 s (12 atoms, 242 k-points, 5 steps) to 3.0 min (48 atoms, 196 k-points, 5 steps) on 16 vCPUs (AMD EPYC), summing to 3.8 min.", "r²SCAN single point (12 atoms, 196 k-points, spin-polarised, light settings): 1.8 min on 4 vCPUs (AMD EPYC).", "r²SCAN single point (24 atoms, 98 k-points, spin-polarised, light settings): 58 s on 16 vCPUs (AMD EPYC).", "r²SCAN single point with band energies (12 atoms, 784 k-points, bands at 150 k-points, spin-polarised): 47 s on 16 vCPUs (AMD EPYC).", "Together these used 3.3 vCPU-hours."]}}